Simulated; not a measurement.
{"formula": "YbZnGaAl2", "space_group": "I4mm", "property": "Bader charges", "method": {"name": "r²SCAN, with Bader's analysis of the density", "program": "our DFT code", "known_error": "In our tests on over 100 crystals, our DFT code's and VASP's mean charges of an element differed by 0.01 e in the median, and by about 0.3 e at most, in perchlorates, where our DFT code's match a calculation with all the electrons."}, "notes": ["A Bader charge is not an oxidation state: in a salt it's usually smaller, and in an alloy it also counts how the atoms share the space.", "Our own script averages the atoms' charges, and gives any maximum of the density on a bond between two like atoms of a non-metal or metalloid to those atoms.", "Electrons between the atoms, as in an electride, count as an atom's unless the density has a maximum there.", "The values leave out spin–orbit coupling.", "The remaining notes are on the crystal's structure and ground state.", "r²SCAN binds trivalent Yb too weakly, by about 0.6 eV for each Yb atom beyond its usual error, and divalent YbCl₂ by 0.4, in our tests against measurement. It also puts Yb's filled 4f levels too high, which narrows the gap of a compound of divalent Yb or closes it."], "caution": "The crystal's structure or ground state is in some doubt; see the notes after the results.", "values": {"mean_charges_e": {"Yb": 1.39, "Zn": -1.58, "Ga": -1.82, "Al": 1.01}, "mean_basin_volumes_Å3": {"Yb": 17.1, "Zn": 23.9, "Ga": 26.7, "Al": 12.6}}, "structure": {"cell": {"a": 4.092, "c": 11.09}, "sites": [["Yb", "2a", 0, 0, 0], ["Zn", "2a", 0, 0, 0.3873], ["Ga", "2a", 0, 0, 0.6044], ["Al", "4b", 0, 0.5, 0.25]], "relaxed_in": "r²SCAN", "starting_structure": "a calculated one from the Open Quantum Materials Database"}, "ground_state": {"method": "r²SCAN", "program": "our DFT code", "energy_above_hull_meV_per_atom": 0, "magnetic_order": "none"}, "notes_on_the_results": {"notes": ["The remaining notes are on the crystal's structure and ground state.", "Spin–orbit coupling takes the ground state's density of states at the Fermi level from 0.35 to 0.99 per eV per atom. So large a change may come from a sharp peak, and is then unreliable."]}, "run_times": {"this_property": ["Our DFT code, r²SCAN single point with Bader charges (5 atoms, 864 k-points): 15 s on 4 vCPUs (AMD EPYC)."]}}